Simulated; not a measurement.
{"formula": "C13H16O5", "space_group": "C2", "property": "Bader charges", "method": {"name": "r²SCAN+rVV10, with Bader's analysis of the density", "program": "our DFT code", "known_error": "In our tests on over 100 crystals, our DFT code's and VASP's mean charges of an element differed by 0.01 e in the median, and by about 0.3 e at most, in perchlorates, where our DFT code's match a calculation with all the electrons."}, "notes": ["Sites are numbered by element in the order of the structure's list, and are given only where an element's atoms differ by 0.05 e or more.", "A Bader charge is not an oxidation state: in a salt it's usually smaller, and in an alloy it also counts how the atoms share the space.", "Our own script averages the atoms' charges, and gives any maximum of the density on a bond between two like atoms of a non-metal or metalloid to those atoms.", "The remaining notes are on the crystal's structure and ground state.", "In a crystal of molecules, the gap in r²SCAN+rVV10 was typically 35 to 45% narrower than by G₀W₀ in our tests."], "structure": {"cell": {"a": 11.769, "b": 5.583, "c": 17.602, "beta": 101.11}, "sites": [["C", "4c", 0.0111, 0, 0.3865], ["C", "4c", 0.0285, 0.8021, 0.7242], ["C", "4c", 0.0535, 0.5185, 0.9098], ["C", "4c", 0.0946, 0.6752, 0.6694], ["C", "4c", 0.093, 0.7048, 0.2789], ["C", "4c", 0.1024, 0.3625, 0.8635], ["C", "4c", 0.1153, 0.7174, 0.9429], ["C", "4c", 0.1392, 0.9355, 0.4052], ["C", "4c", 0.1646, 0.7076, 0.3621], ["C", "4c", 0.214, 0.4033, 0.8501], ["C", "4c", 0.2239, 0.1005, 0.1154], ["C", "4c", 0.2269, 0.7569, 0.9306], ["C", "4c", 0.235, 0.736, 0.201], ["H", "4c", 0.0076, 0.1577, 0.5812], ["H", "4c", 0.0334, 0.4867, 0.0803], ["H", "4c", 0.0529, 0.211, 0.8361], ["H", "4c", 0.0708, 0.4872, 0.6604], ["H", "4c", 0.0756, 0.8101, 0.7839], ["H", "4c", 0.0777, 0.8421, 0.9782], ["H", "4c", 0.0873, 0.518, 0.2587], ["H", "4c", 0.1268, 0.8243, 0.5106], ["H", "4c", 0.1374, 0.1312, 0.1261], ["H", "4c", 0.1881, 0.6939, 0.6892], ["H", "4c", 0.1842, 0.0874, 0.3854], ["H", "4c", 0.1966, 0.4781, 0.4467], ["H", "4c", 0.1969, 0.1768, 0.7512], ["H", "4c", 0.201, 0.5746, 0.1684], ["H", "4c", 0.2249, 0.4106, 0.0428], ["H", "4c", 0.2429, 0.2075, 0.6409], ["O", "4c", 0.0207, 0.0422, 0.6935], ["O", "4c", 0.0604, 0.8055, 0.5979], ["O", "4c", 0.1374, 0.4978, 0.3996], ["O", "4c", 0.1439, 0.8521, 0.2288], ["O", "4c", 0.1798, 0.9163, 0.4858]], "relaxed_in": "r²SCAN+rVV10", "starting_structure": "a measured one from the Crystallography Open Database"}, "values": {"mean_charges_e": {"C": 0.29, "H": 0.12, "O": -1.14}, "charges_of_unlike_sites_e": {"C1": 0.99, "C2": 0.46, "C3": -0.05, "C4": 0.45, "C5": 0.51, "C6": -0.05, "C7": -0.05, "C8": 0.53, "C9": 0.55, "C10": -0.03, "C11": -0.05, "C12": -0.05, "C13": 0.5, "H1": 0.07, "H2": 0.04, "H3": 0.06, "H4": 0.07, "H5": 0.07, "H6": 0.04, "H7": 0.05, "H8": 0.62, "H9": 0.06, "H10": 0.04, "H11": 0.07, "H12": 0.63, "H13": 0.06, "H14": 0.02, "H15": 0.06, "H16": 0.01, "O1": -1.1, "O2": -1.1, "O3": -1.19, "O4": -1.13, "O5": -1.19}, "mean_basin_volumes_Å3": {"C": 8.6, "H": 5.8, "O": 14.3}}, "ground_state": {"method": "r²SCAN+rVV10", "program": "our DFT code", "energy_above_hull_meV_per_atom": 227, "magnetic_order": "none"}, "notes_on_the_results": {"notes": ["The basins leave out 2% of the cell, where the density is under 0.001 electrons per bohr³.", "The remaining notes are on the crystal's structure and ground state.", "Its volume ends 7% smaller than in the measured structure from which it began. The calculation leaves out thermal and zero-point expansion."]}, "run_times": {"this_property": ["Our DFT code, r²SCAN+rVV10 single point with Bader charges (68 atoms, 80 k-points): 52 s on 16 vCPUs (AMD EPYC)."]}}